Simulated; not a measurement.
{"formula": "PdCu2Zn", "space_group": "I-4m2", "property": "orbital make-up of the electronic states", "method": {"name": "r²SCAN, with Löwdin's projections of the states", "program": "our DFT code", "known_error": "In our tests on 61 crystals, our DFT code and VASP agreed within 0.05 eV on a centre and 1 point on a share nine times in ten, but another choice of orbitals often changes a share by 10 to 60% of itself, and typically moves a centre by 0.1 eV, or by 0.3 for an early metal's d and 0.7 for a metal's p."}, "notes": ["Our DFT code projects the states on free atoms' orbitals, made orthogonal by Löwdin's method, and our own script averages over energy, so counts and shares are approximate.", "A shell's centre is the mean energy of the middle 80% of its filled states, over all its element's atoms, and its marks are the means around their 10% and 90% points. Its count includes its share of the bonds, so a formally empty shell has one too.", "In our tests against measurement (in arXiv:1505.05245 and arXiv:2007.11150), r²SCAN put the d states of Zn and Cd 1.6 to 3.2 eV too high.", "Energies are from the Fermi level, and states are counted down to −12 eV, or −17 for Zn 3d. A shell may have gaps between its marks, so its centre is a mean and needn't be a level. Weight in a distant band can pull a mark far out, and the centre too.", "Densities of states are of both spins, and are converged to about 5%, except beside narrow peaks and in dips. Those at the Fermi level are averaged over about 0.1 eV, so beside a steep edge they take in its tail."], "caution": "Some of these results are doubtful; see the notes after them.", "structure": {"cell": {"a": 3.75, "c": 7.276}, "sites": [["Pd", "2a", 0, 0, 0], ["Cu", "2b", 0, 0, 0.5], ["Cu", "2c", 0, 0.5, 0.25], ["Zn", "2d", 0, 0.5, 0.75]], "relaxed_in": "r²SCAN", "starting_structure": "a calculated one from the Alexandria database"}, "values": {"filled_shells": {"Pd 4d": {"electrons_per_atom": 9.5, "centre_eV": -3.34, "lower_mark_eV": -5.4, "upper_mark_eV": -1.6}, "Cu 3d": {"electrons_per_atom": 9.8, "centre_eV": -2.92, "lower_mark_eV": -4.3, "upper_mark_eV": -1.7}, "Zn 3d": {"electrons_per_atom": 10.0, "centre_eV": -7.52, "lower_mark_eV": -7.7, "upper_mark_eV": -6.8}}, "states_at_the_fermi_level_per_eV_per_atom": 0.25, "mean_states_per_eV_per_atom_in_ranges_from_the_fermi_level": {"−1.5 to 0 eV": 0.4, "−0.3 to 0 eV": 0.25, "0 to 0.3 eV": 0.25, "0 to 1.5 eV": 0.28}, "shares_at_the_fermi_level_percent": {"Cu 3d": 16, "Pd 4d": 15, "Zn 3d": 1, "the rest": 68}, "states_at_the_fermi_level_per_eV_per_atom_of_its_element": {"Pd 4d": 0.15, "Cu 3d": 0.079, "Zn 3d": 0.007}}, "ground_state": {"method": "r²SCAN", "program": "our DFT code", "energy_above_hull_meV_per_atom": 49, "magnetic_order": "none"}, "notes_on_the_results": {"notes": ["Within 1.5 eV of the Fermi level the density of states, per eV and atom and averaged over about 0.1 eV, is highest (1.38) at the lower end of that range. Within 1.5 eV of the Fermi level it is lowest (0.24) at +0.10 eV.", "The rest of the states lies in shells that aren't named, such as most elements' outer s, or in no orbital, as between the atoms. At the Fermi level it is so large that the named shells are a poor description. Most metals' empty p shells aren't projected on, so their neighbours' counts and shares take in part of that weight.", "The remaining notes are on the crystal's structure and ground state.", "Another structure of this formula, one built by analogy in space group P4/mmm, lies 25 meV per atom below the crystal."]}, "run_times": {"this_property": ["Our DFT code, r²SCAN single point with density of states (4 atoms, 11×11×11 k-mesh, 20×20×20 k-mesh for the density of states): 67 s on 4 vCPUs (Intel Xeon)."]}}